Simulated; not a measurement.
{"formula": "CaReO3", "space_group": "Imm2", "property": "orbital make-up of the electronic states", "method": {"name": "r²SCAN, with Löwdin's projections of the states", "program": "our DFT code", "known_error": "In our tests on 61 crystals, our DFT code and VASP agreed within 0.05 eV on a centre and 1 point on a share nine times in ten, but another choice of orbitals often changes a share by 10 to 60% of itself, and typically moves a centre by 0.1 eV, or by 0.3 for an early metal's d and 0.7 for a metal's p."}, "notes": ["Our DFT code projects the states on free atoms' orbitals, made orthogonal by Löwdin's method, and our own script averages over energy, so counts and shares are approximate.", "A shell's centre is the mean energy of the middle 80% of its filled states, over all its element's atoms, and its marks are the means around their 10% and 90% points. Its count includes its share of the bonds, so a formally empty shell has one too.", "What a shell has below the lowest energy that is counted, as in the 2s bands of N, O and F, is left out, so its count can be short.", "Energies are from the valence-band top, and states are counted down to −12 eV. A shell may have gaps between its marks, so its centre is a mean and needn't be a level. Weight in a distant band can pull a mark far out, and the centre too.", "The shares of the highest filled and the lowest empty state are means over any states that are degenerate with them. Those within 0.3 eV can differ, since a flatter band nearby can outweigh that state.", "The rest of the states lies in shells that aren't named, such as most elements' outer s, or in no orbital, as between the atoms. Most metals' empty p shells aren't projected on, so their neighbours' counts and shares take in part of that weight.", "The empty d shell of Ca is projected on for the shares, and not for the counts.", "The d shell of Ca is wide enough to take in part of the neighbours' states, so its weight in the filled states can be too high.", "These states are calculated without spin–orbit coupling, which would split Re 5d.", "The remaining notes are on the crystal's structure and ground state.", "The gap in r²SCAN is typically 20 to 30% too narrow, by our tests."], "values": {"filled_shells": {"Re 5d": {"electrons_per_atom": 4.7, "centre_eV": -4.66, "lower_mark_eV": -6.4, "upper_mark_eV": -0.4}, "O 2p": {"electrons_per_atom": 5.0, "centre_eV": -4.4, "lower_mark_eV": -6.2, "upper_mark_eV": -2.3}}, "shares_within_0.3_eV_of_the_valence_band_top_percent": {"O 2p": 50, "Re 5d": 45, "Ca 3d": 2, "the rest": 3}, "shares_within_0.3_eV_of_the_conduction_band_bottom_percent": {"Re 5d": 53, "O 2p": 20, "Ca 3d": 12, "the rest": 16}, "shares_of_the_highest_filled_state_percent": {"O 2p": 53, "Re 5d": 44, "Ca 3d": 1, "the rest": 3}, "shares_of_the_lowest_empty_state_percent": {"Re 5d": 50, "O 2p": 18, "Ca 3d": 15, "the rest": 17}}, "structure": {"cell": {"a": 6.115, "b": 10.146, "c": 5.072}, "sites": [["Ca", "4d", 0, 0.1787, 0], ["Re", "4c", 0.313, 0, 0.4866], ["O", "4c", 0.229, 0, 0.1455], ["O", "8e", 0.2496, 0.344, 0.1444]], "relaxed_in": "r²SCAN", "starting_structure": "a calculated one from the Alexandria database"}, "ground_state": {"method": "r²SCAN", "program": "our DFT code", "energy_above_hull_meV_per_atom": 84, "magnetic_order": "none"}, "notes_on_the_results": {"notes": ["The remaining notes are on the crystal's structure and ground state.", "The crystal lies 84 meV per atom above another structure of this formula, one from our own calculations in space group Cmcm."]}, "run_times": {"this_property": ["Our DFT code, r²SCAN single point with density of states, 2 runs (10 atoms, 6×6×6 k-mesh, 12×12×12 k-mesh for the density of states): 33 to 44 s each on 16 vCPUs (Intel Xeon).", "Of these, the runs added for the analysis of the shells (methods run: r²SCAN) used 8.8 vCPU-minutes.", "Of these, the runs added for the analysis of the band edges (methods run: r²SCAN) used 12 vCPU-minutes.", "A calculation may also rest on runs that weren't added for it."]}}